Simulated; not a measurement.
{"formula": "ZnGeF6", "space_group": "P-31c", "property": "effective masses", "method": {"name": "r²SCAN without spin–orbit coupling or phonons, as the bare bands' conductivity masses, averaged over each edge's carriers at 300 K", "program": "The DFT code and BoltzTraP2 26.3.1", "known_error": "We have no test on bands as narrow as its holes', whose masses depend strongly on the functional, and whose real carriers often hop as small polarons, while in our tests the electrons' masses of 12 semiconductors were 8% off HSE06's."}, "notes": ["A carrier's mass is the harmonic mean over directions.", "The distance to the next band is the least at one k-point, among the states within 0.1 eV of the edge.", "Coordinates of k are in the reciprocal axes of the conventional cell.", "The remaining notes are on the crystal's structure and ground state.", "The gap of a halide in r²SCAN is typically 25 to 35% too narrow, by our tests."], "caution": "The crystal's structure or ground state is in some doubt; see the notes after the results.", "structure": {"cell": {"a": 4.846, "c": 9.027}, "sites": [["Zn", "2c", "1/3", "2/3", 0.25], ["Ge", "2b", 0, 0, 0], ["F", "12i", 0.0189, 0.3124, 0.1157]], "relaxed_in": "r²SCAN", "starting_structure": "a calculated one from the Alexandria database"}, "values": {"electron_mass_mₑ": 0.52, "electron_masses_by_direction_mₑ": {"in the ab plane": 0.54, "along c": 0.48}, "electron_density_of_states_mass_mₑ": 0.51, "effective_density_of_conduction_states_at_300_K_per_cm3": 9.2e+18, "conduction_bottom_at": "Γ", "distance_to_the_next_conduction_band_eV": 1.96, "hole_mass_mₑ": 11, "hole_masses_by_direction_mₑ": {"in the ab plane": 15, "along c": 7.0}, "hole_density_of_states_mass_mₑ": 22, "effective_density_of_valence_states_at_300_K_per_cm3": 2.6e+21, "valence_top_at": "near k = (0.67, −0.33, 0.07)", "distance_to_the_next_valence_band_eV": 0.0}, "ground_state": {"method": "r²SCAN", "program": "dft", "energy_above_hull_meV_per_atom": 10, "magnetic_order": "none"}, "notes_on_the_results": {"notes": ["The remaining notes are on the crystal's structure and ground state.", "The crystal lies 10 meV per atom above another structure of this formula, one built by analogy with a form of ZnSnF₆, in space group R-3."]}, "run_times": {"this_property": ["r²SCAN single point with band energies (16 atoms, 75 k-points, bands at 50 k-points): 13 s on 4 vCPUs (AMD EPYC).", "r²SCAN single point with band energies, 4 runs (16 atoms, 75 k-points): from 9 s (bands at 274 k-points) to 18 s (bands at 320 k-points) on 16 vCPUs (AMD EPYC), summing to 47 s.", "BoltzTraP2, band interpolation and Boltzmann transport (16 atoms, 7 bands, 428 irreducible k-points): 9 s on 4 vCPUs (AMD EPYC).", "Together these used 14 vCPU-minutes."]}}